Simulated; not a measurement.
{"material": "amorphous SiO₂/largely crystalline HfO₂ with an oxide layer of 50% Ag and 50% V", "family": "dipole layers between amorphous silica and largely crystalline hafnia", "design": {"dopant": "Ag", "codopant": "V", "share": 50}, "added_cations_1e14_per_cm2": {"Ag": 3.63, "V": 3.63}, "method": "Learned potentials made this structure. NEP89 quenched the two films, and PET-MAD relaxed them, and then, with every mass set to 25 u, melted the middle of the stack at 5000 K, held it at 3200 K for 4.5 ps, cooled it to 1400 K in 9 ps and then to 100 K, and relaxed it. r²SCAN at 500 eV (PAW, Γ point, dipole correction) then relaxed it for up to 12 steps, towards 0.12 eV/Å. Atoms tagged 0 stayed where the potentials put them, and those tagged 2 moved as one body. The undoped stacks' and crystalline oxides' values were calculated beforehand in the DFT code, with the same PAW files. A threshold shift is the vacuum step of a blank, which is the same stack with a layer of HfO₂, less this stack's.", "check_against_measurements": "This method missed its check: for six elements, differences between mean shifts were 0.32 V off, where 0.25 was allowed and predicting no change gives 0.44. That supports a large change's direction, and not its size. The other quantities are unchecked. No measured shift was compared for Ag. No measured shift was compared for V.", "limits": "There is no silicon channel, gate metal or fixed charge, and the layer was put at the interface by hand. The potentials have no explicit long-range electrostatics. PET-MAD's energies favour large dipoles more than r²SCAN's do, so it probably exaggerates differences between layers. The slab's free faces can set its gap. The melt's height is fixed by an assumed volume for each oxide, which the added thickness mostly repeats.", "note": "This is one small glass. Its step scatters from glass to glass by 0.6 to 1.2 V, depending on the layer, so only the mean of many is a prediction. A state's shares are as the DFT code divides it among the atoms, and another division would give other shares.", "zero_of_the_shifts": "The blank only adds HfO₂ to HfO₂, which should shift nothing, yet its vacuum step lies 0.26 ± 0.05 V from that of the stack with no layer, for an unknown cause. So the zero of these shifts is unsure by about that much, and those from the blank were mostly more negative than the measured ones.", "threshold_shift_of_all_cells_V": {"mean": -0.588, "standard_error": 0.077, "cells": 123, "mean_from_the_stack_with_no_layer": -0.32}, "r2SCAN": {"vacuum_step_hafnia_less_silica_eV": -1.028, "slab_gap_eV": 1.78, "highest_filled_state_shares": {"O": 0.34, "Si": 0.01, "Hf": 0.01, "V": 0.02, "Ag": 0.62}, "lowest_empty_state_shares": {"O": 0.25, "Si": 0.0, "Hf": 0.05, "V": 0.69, "Ag": 0.01}, "threshold_shift_V": -0.202, "largest_force_left_eV_per_angstrom": 0.096, "dopants": {"Ag": {"effective_coordination_number": 2.44, "oxygen_bond_angstrom": 2.194, "share_of_its_oxygens_on_Si": 0.11, "share_of_its_oxygens_on_Hf": 0.67}, "V": {"effective_coordination_number": 4.14, "oxygen_bond_angstrom": 1.741, "share_of_its_oxygens_on_Si": 0.17, "share_of_its_oxygens_on_Hf": 0.72}}, "Si_O_Si_bridges": 46, "oxygens_on_one_Si": 4, "O_O_bonds": 0}, "structure_from_the_learned_potentials": {"cell_angstrom": [10.5, 10.5, 29.0], "elements": "O Si O O Si Si O O O O O Si O Si O Si O O Si O O O O Si Si O Si O Si O Si O O O Si Si O O Si O O O Si O Si O Si Si Si O O O Si Si O O O Si O O O O O O O Si O O O O O O O O O Hf Hf O O O O O O O O Hf O O O O O O O Hf O O O O O O Hf Hf O O O O Hf O Hf Hf O O O Hf Hf O O O O Hf O O O Hf O Hf O O O Hf Hf Hf O Hf O Hf O Hf Hf Hf Hf O O Hf O O V O V O O V O Ag O O Ag Ag O Ag V O O O", "tags": "10000011001001100010110110111100101010111001000100110000111000100000101021221112222212211222121221111221111112211112122111212222222222111122111111111111111111111111", "positions_angstrom": [[8.414, 9.492, 9.543], [5.124, 1.172, 6.14], [5.323, 3.706, 8.478], [8.865, 1.651, 5.843], [7.66, 2.62, 6.362], [10.136, 1.412, 6.813], [0.006, 1.156, 10.311], [3.714, 0.53, 10.227], [8.237, 4.099, 6.109], [4.528, 6.225, 8.484], [10.389, 7.682, 12.645], [8.641, 9.618, 7.97], [7.549, 8.554, 5.118], [3.465, 1.228, 11.669], [3.301, 2.832, 11.665], [0.167, 6.698, 8.504], [8.772, 8.165, 7.268], [3.753, 8.69, 8.945], [2.855, 9.975, 9.324], [9.89, 0.076, 7.691], [9.677, 3.624, 10.111], [0.296, 9.273, 15.059], [0.75, 8.021, 7.708], [9.538, 7.064, 11.448], [0.774, 0.088, 11.295], [2.434, 0.303, 8.003], [7.29, 8.821, 10.496], [8.069, 7.773, 11.432], [2.348, 3.755, 10.735], [3.363, 4.694, 9.943], [5.025, 7.752, 8.528], [9.002, 6.321, 5.299], [6.241, 1.865, 10.258], [10.246, 2.674, 7.841], [8.12, 2.909, 13.554], [6.013, 2.256, 8.675], [7.309, 1.623, 12.852], [3.163, 4.462, 7.08], [0.117, 2.513, 9.42], [1.146, 4.392, 11.622], [4.87, 1.009, 12.468], [3.552, 1.296, 5.759], [1.809, 5.321, 6.778], [10.225, 10.107, 12.382], [9.44, 5.14, 6.328], [1.423, 5.681, 8.331], [2.34, 0.419, 6.394], [10.026, 4.165, 11.594], [8.935, 7.883, 5.659], [7.305, 10.165, 7.245], [1.556, 9.586, 10.241], [9.472, 3.118, 12.668], [4.047, 4.688, 8.472], [1.264, 8.144, 6.158], [5.156, 1.198, 7.778], [0.493, 4.634, 6.058], [6.179, 8.029, 9.635], [6.322, 1.056, 11.679], [6.66, 10.0, 11.398], [9.471, 5.82, 7.805], [0.996, 1.225, 5.988], [10.416, 8.448, 5.255], [9.223, 5.528, 11.825], [2.024, 6.709, 5.912], [6.22, 2.295, 5.65], [6.49, 9.203, 6.197], [7.465, 2.416, 7.966], [5.609, 8.139, 7.052], [10.27, 7.101, 9.999], [2.268, 9.375, 5.871], [1.69, 2.865, 9.551], [5.518, 10.246, 5.462], [4.417, 4.976, 23.832], [0.415, 4.919, 20.199], [6.902, 10.225, 22.064], [8.377, 3.225, 23.451], [7.096, 8.493, 18.462], [5.141, 1.405, 20.063], [6.618, 1.216, 16.173], [1.652, 3.222, 22.066], [4.42, 8.474, 23.829], [6.899, 3.226, 22.069], [9.624, 3.234, 21.864], [4.42, 1.475, 23.829], [9.788, 5.36, 15.937], [5.787, 4.976, 22.359], [4.377, 10.227, 21.872], [0.581, 6.527, 18.126], [2.973, 4.941, 13.882], [1.652, 6.722, 22.068], [1.977, 1.47, 23.879], [9.672, 1.477, 23.818], [10.306, 1.432, 20.148], [0.538, 4.972, 22.351], [7.625, 4.257, 16.98], [7.231, 8.476, 23.88], [1.976, 4.97, 23.881], [8.394, 8.363, 20.041], [7.894, 10.357, 18.517], [2.398, 2.953, 19.202], [9.573, 10.106, 19.692], [0.542, 8.471, 22.348], [4.373, 6.727, 21.873], [5.142, 3.006, 17.961], [4.593, 9.592, 14.923], [8.774, 2.744, 15.052], [6.366, 1.419, 18.153], [0.13, 9.334, 17.924], [10.237, 7.438, 16.421], [0.542, 1.471, 22.348], [7.232, 1.474, 23.879], [5.461, 7.202, 18.056], [7.685, 2.352, 19.248], [6.526, 10.228, 14.999], [4.237, 3.396, 19.663], [1.977, 8.473, 23.879], [3.083, 8.227, 19.746], [6.901, 6.725, 22.069], [1.654, 10.222, 22.062], [1.494, 4.545, 18.438], [3.257, 5.338, 19.069], [2.257, 4.556, 16.53], [9.67, 4.977, 23.825], [9.242, 3.334, 19.781], [9.672, 8.474, 23.82], [8.378, 6.723, 23.452], [4.372, 3.23, 21.874], [9.625, 6.726, 21.863], [7.23, 4.975, 23.882], [3.122, 3.221, 23.458], [8.378, 10.223, 23.449], [5.789, 1.474, 22.357], [9.628, 10.226, 21.863], [3.124, 10.221, 23.455], [0.487, 8.561, 20.197], [9.584, 6.673, 19.631], [2.32, 0.003, 19.051], [4.568, 8.356, 16.54], [3.124, 6.721, 23.458], [5.79, 8.475, 22.357], [4.194, 10.04, 19.822], [5.644, 8.54, 20.231], [10.139, 3.486, 17.873], [4.507, 6.681, 19.767], [8.209, 9.843, 14.001], [8.395, 5.151, 19.728], [1.72, 8.982, 18.652], [5.483, 4.98, 20.281], [2.671, 5.701, 15.328], [1.426, 6.854, 15.289], [2.062, 0.631, 12.246], [9.093, 3.911, 16.414], [5.178, 10.014, 18.074], [7.765, 5.992, 14.201], [7.047, 4.104, 13.52], [8.632, 7.347, 17.755], [2.413, 9.613, 14.554], [5.477, 4.798, 16.562], [8.993, 7.602, 14.805], [4.973, 4.332, 13.672], [9.696, 8.957, 13.807], [6.642, 8.785, 16.322], [2.642, 8.584, 17.218], [4.198, 6.564, 15.74]]}, "structure_after_r2SCAN": {"cell_angstrom": [10.5, 10.5, 29.0], "elements": "O Si O O Si Si O O O O O Si O Si O Si O O Si O O O O Si Si O Si O Si O Si O O O Si Si O O Si O O O Si O Si O Si Si Si O O O Si Si O O O Si O O O O O O O Si O O O O O O O O O Hf Hf O O O O O O O O Hf O O O O O O O Hf O O O O O O Hf Hf O O O O Hf O Hf Hf O O O Hf Hf O O O O Hf O O O Hf O Hf O O O Hf Hf Hf O Hf O Hf O Hf Hf Hf Hf O O Hf O O V O V O O V O Ag O O Ag Ag O Ag V O O O", "tags": "10000011001001100010110110111100101010111001000100110000111000100000101021221112222212211222121221111221111112211112122111212222222222111122111111111111111111111111", "positions_angstrom": [[8.402, 9.49, 9.542], [5.124, 1.172, 6.14], [5.323, 3.706, 8.478], [8.865, 1.651, 5.843], [7.66, 2.62, 6.362], [10.136, 1.412, 6.813], [0.002, 1.154, 10.287], [3.714, 0.512, 10.223], [8.237, 4.099, 6.109], [4.528, 6.225, 8.484], [10.448, 7.656, 12.579], [8.641, 9.618, 7.97], [7.549, 8.554, 5.118], [3.452, 1.213, 11.657], [3.316, 2.815, 11.632], [0.167, 6.698, 8.504], [8.772, 8.165, 7.268], [3.753, 8.69, 8.945], [2.848, 9.968, 9.32], [9.89, 0.076, 7.691], [9.681, 3.633, 10.081], [0.271, 9.188, 14.993], [0.75, 8.021, 7.708], [9.54, 7.039, 11.433], [0.759, 0.078, 11.268], [2.434, 0.303, 8.003], [7.288, 8.789, 10.485], [8.077, 7.763, 11.437], [2.351, 3.748, 10.727], [3.36, 4.698, 9.941], [5.025, 7.752, 8.528], [9.002, 6.321, 5.299], [6.228, 1.839, 10.24], [10.246, 2.674, 7.841], [8.117, 2.812, 13.47], [6.013, 2.256, 8.675], [7.332, 1.534, 12.763], [3.163, 4.462, 7.08], [0.124, 2.514, 9.413], [1.138, 4.377, 11.598], [4.859, 0.985, 12.457], [3.552, 1.296, 5.759], [1.809, 5.321, 6.778], [10.202, 10.079, 12.331], [9.44, 5.14, 6.328], [1.423, 5.681, 8.331], [2.34, 0.419, 6.394], [10.019, 4.151, 11.572], [8.935, 7.883, 5.659], [7.305, 10.165, 7.245], [1.546, 9.576, 10.22], [9.479, 3.076, 12.62], [4.047, 4.688, 8.472], [1.264, 8.144, 6.158], [5.156, 1.198, 7.778], [0.493, 4.634, 6.058], [6.193, 7.983, 9.624], [6.296, 1.004, 11.638], [6.583, 9.939, 11.366], [9.471, 5.82, 7.805], [0.996, 1.225, 5.988], [10.416, 8.448, 5.255], [9.212, 5.509, 11.807], [2.024, 6.709, 5.912], [6.22, 2.295, 5.65], [6.49, 9.203, 6.197], [7.465, 2.416, 7.966], [5.609, 8.139, 7.052], [10.25, 7.101, 9.982], [2.268, 9.375, 5.871], [1.699, 2.857, 9.54], [5.518, 10.246, 5.462], [4.372, 4.746, 23.627], [0.403, 4.704, 19.989], [6.857, 9.994, 21.859], [8.332, 2.995, 23.246], [7.075, 8.257, 18.243], [5.106, 1.178, 19.856], [6.534, 1.039, 15.988], [1.607, 2.992, 21.86], [4.374, 8.244, 23.623], [6.854, 2.996, 21.864], [9.579, 3.003, 21.659], [4.375, 1.244, 23.624], [9.763, 5.203, 15.736], [5.742, 4.746, 22.154], [4.332, 9.997, 21.666], [0.579, 6.346, 17.941], [2.974, 4.826, 13.653], [1.607, 6.491, 21.862], [1.932, 1.24, 23.674], [9.627, 1.247, 23.612], [10.268, 1.202, 19.946], [0.493, 4.742, 22.145], [7.602, 4.182, 16.821], [7.186, 8.246, 23.675], [1.931, 4.739, 23.675], [8.356, 8.133, 19.837], [7.832, 10.131, 18.323], [2.365, 2.754, 18.986], [9.519, 9.886, 19.488], [0.496, 8.241, 22.143], [4.328, 6.497, 21.668], [5.111, 2.798, 17.759], [4.532, 9.389, 14.728], [8.734, 2.574, 14.96], [6.312, 1.195, 17.969], [0.074, 9.115, 17.738], [10.246, 7.291, 16.266], [0.497, 1.241, 22.142], [7.187, 1.244, 23.674], [5.426, 6.993, 17.84], [7.672, 2.144, 18.996], [6.453, 10.07, 14.811], [4.206, 3.184, 19.454], [1.932, 8.243, 23.674], [3.044, 7.991, 19.541], [6.856, 6.494, 21.864], [1.609, 9.992, 21.857], [1.485, 4.347, 18.219], [3.249, 5.133, 18.812], [2.207, 4.346, 16.289], [9.625, 4.747, 23.62], [9.217, 3.113, 19.579], [9.627, 8.243, 23.615], [8.333, 6.493, 23.247], [4.327, 3.0, 21.669], [9.58, 6.496, 21.658], [7.185, 4.744, 23.677], [3.077, 2.991, 23.253], [8.333, 9.993, 23.244], [5.744, 1.244, 22.152], [9.583, 9.995, 21.658], [3.079, 9.991, 23.25], [0.447, 8.34, 20.0], [9.557, 6.45, 19.438], [2.271, -0.219, 18.885], [4.516, 8.192, 16.354], [3.079, 6.491, 23.253], [5.745, 8.245, 22.152], [4.148, 9.804, 19.626], [5.605, 8.316, 20.022], [10.118, 3.319, 17.685], [4.485, 6.459, 19.557], [8.198, 9.765, 13.916], [8.38, 4.927, 19.555], [1.676, 8.765, 18.472], [5.446, 4.763, 20.077], [2.623, 5.527, 15.116], [1.373, 6.676, 15.074], [2.036, 0.643, 12.211], [9.063, 3.78, 16.267], [5.095, 9.798, 17.868], [7.698, 5.911, 14.143], [7.048, 4.008, 13.422], [8.613, 7.124, 17.552], [2.359, 9.527, 14.448], [5.443, 4.65, 16.403], [8.981, 7.502, 14.664], [4.973, 4.207, 13.552], [9.685, 8.897, 13.73], [6.592, 8.612, 16.116], [2.564, 8.394, 17.021], [4.12, 6.4, 15.563]]}, "run_times": ["melt and quench of 2 cells with the learned potential PET-MAD, 64 runs (164 atoms): 2,254 to 5,257 s each on 4 vCPUs (AMD EPYC, Intel Xeon).", "r²SCAN relaxation, 126 runs (164 atoms): 85 to 1,202 s each on 16 vCPUs (AMD EPYC, Intel Xeon).", "HSE06 single point, 4 runs (164 atoms): 884 to 1,703 s each on 16 vCPUs (Intel Xeon)."]}